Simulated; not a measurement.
{"reaction": "Hf(NMe2)3 → Hf(NMe2)2 + NMe2", "what": "Loss of NMe2 from tris(dimethylamido)hafnium as a radical, in the gas", "ligands": {"NMe2": "dimethylamido"}, "about": "Each species is calculated as one uncharged molecule in vacuum, in its lowest form found, whatever its form in a real solid, liquid or vapour. Molecules are chosen to fill series, and some have never been made.", "series": ["Loss of NMe2 from M(NMe2)3 as a radical, in the gas", "Loss of X from HfX3 as a radical, in the gas", "Loss of NMe2 from Hf(NMe2)ₙ as a radical, in the gas"], "method": {"program": "The DFT code, in Gaussian basis sets, with all electrons and scalar relativity (X2C).", "structures": "Shapes, conformers and spins were searched with the learned potential OrbMol-v2. The lowest few of each spin were then relaxed in PBE0-D3(BJ), which also gave the harmonic vibrations. That used x2c-TZVPPall on C and H, and the energies' basis on other atoms.", "energies": "Single points on those structures, each with a search for lower electronic states, in x2c-TZVPPall (quadruple zeta from K on) with added diffuse functions, and with no counterpoise correction. Open shells are unrestricted, and so is a singlet where that lowers it. Each species has the spin that is lowest in ωB97M-V, which is the main method. ωB97M(2) is a double hybrid. Its second-order term can fail badly for a partly filled d shell, above all in the first row.", "CCSD(T)": "On restricted Hartree–Fock orbitals, in x2c-TZVPPall, plus MP2's change on going to x2c-QZVPPall with added diffuse functions. Hf to Hg instead have cc-pwCVTZ-PP and cc-pwCVQZ-PP, with core potentials. The valence is correlated, with any shells just under it, and the rest is frozen. It isn't extrapolated to a complete basis.", "thermal_terms": "An ideal gas at 1 bar, of rigid rotors with PBE0-D3(BJ)'s unscaled harmonic vibrations. The entropy of modes under about 100 cm⁻¹ is damped by Grimme's formula. Only one conformer counts, so entropies and free energies of floppy molecules are rough. All the methods share these terms, and the spin–orbit shift.", "charges_and_bond_orders": "Intrinsic charges and spin populations come from the DFT code's own form of intrinsic atomic orbitals, and bond orders are Wiberg–Mayer indices in similar orbitals.", "spin_orbit_coupling": "Its shift is that of self-consistent two-component PBE0, in a triple-zeta basis with spin–orbit core potentials on heavy atoms. A light degenerate radical has its first-order lowering instead, and a free F, Cl or Br atom has its hydride's shift plus that lowering (an atom's from the DFT code's built-in PBE atom)."}, "check_against_measurements": "This reaction counts as unchecked, as the check had too few cases like it. On 30 measured transition metals' bond enthalpies (nearly all to F, Cl or methyl, and none of them to Zr or Hf), ωB97M-V is off by a mean of 18 kJ/mol (4.8%), and passes the marks that were set beforehand.", "check_of_the_search": "Of 139 random reactions that were searched again, with 2.5 times the effort and other random starts, 0 of 263 species and 2 of 32 saddles came out over 4 kJ/mol lower. The largest fall in a barrier was 41 kJ/mol (13%). The reaction enthalpies moved by a mean of 0.1 kJ/mol (0.04%). That leaves out 1 whose repeat hadn't ended.", "products_less_reactants": {"enthalpy_at_298_K_kJ_per_mol": {"ωB97M-V": 347.0, "PBE0-D3(BJ)": 356.1, "r²SCAN-D4": 358.3, "ωB97M(2)": 358.8, "CCSD(T)": 352.0}, "agreement": "The 5 values agree on its sign. They span 12 kJ/mol, or 3% of ωB97M-V's.", "its_parts_kJ_per_mol": {"ωB97M-V electronic energy": 359.2, "spin–orbit shift": -1.7, "PBE0-D3(BJ) zero-point energy": -11.2, "heating to 298 K": 0.7}, "PBE0-D3(BJ)_entropy_at_298_K_J_per_mol_K": 174, "ωB97M-V_Gibbs_energy_at_1_bar_kJ_per_mol": {"298 K": 295, "500 K": 258, "700 K": 222}, "D3(BJ)_dispersion's_part_of_PBE0's_value_kJ_per_mol": 15.8}, "the_broken_bond_in_PBE0-D3(BJ)": {"ligand": "NMe2", "distances_Å": {"Hf–N": 2.024}, "bond_order": 1.01, "relaxed_force_constant_N_per_m": 302, "ligand's_intrinsic_charge_e": -0.33, "ligand's_Bader_charge_e": -0.62, "electronic_energy_to_part_the_unrelaxed_fragments_kJ_per_mol": 380, "their_relaxation_afterwards_kJ_per_mol": {"the rest": -12, "the ligand": -2}}, "ceilings_on_the_rate": {"method": "A rough ceiling, as no path was searched: the equilibrium constant, times the rate at which the two products would rejoin if every collision of hard spheres 5 Å across did so, and at most kT/h. A barrier to rejoining, a change of spin or the need to line up makes the real rate lower, perhaps by powers of ten. It's the forward rate alone, in the high-pressure limit, so a small molecule at a reactor's pressure can be far slower, and a surface far faster. The rates aren't checked against measurements, and an error of 10 kJ/mol changes one 8-fold at 300 °C. The methods share their entropies, whose error can be tenfold too, and isn't in the spread.", "200 °C": {"log10_of_the_rate_per_s": {"ωB97M-V": -19.3, "PBE0-D3(BJ)": -20.3, "r²SCAN-D4": -20.5, "ωB97M(2)": -20.6, "CCSD(T)": -19.8}, "spread_across_methods_in_powers_of_ten": 1.3, "in_ωB97M-V": {"set_by": "the products' parting", "ΔH_kJ_per_mol": 345, "log10_of_the_prefactor_of_exp(−ΔH/RT)_per_s": 18.8}}, "300 °C": {"log10_of_the_rate_per_s": {"ωB97M-V": -12.6, "PBE0-D3(BJ)": -13.4, "r²SCAN-D4": -13.6, "ωB97M(2)": -13.7, "CCSD(T)": -13.1}, "spread_across_methods_in_powers_of_ten": 1.1, "in_ωB97M-V": {"set_by": "the products' parting", "ΔH_kJ_per_mol": 344, "log10_of_the_prefactor_of_exp(−ΔH/RT)_per_s": 18.8}}, "400 °C": {"log10_of_the_rate_per_s": {"ωB97M-V": -7.9, "PBE0-D3(BJ)": -8.6, "r²SCAN-D4": -8.8, "ωB97M(2)": -8.8, "CCSD(T)": -8.3}, "spread_across_methods_in_powers_of_ten": 0.9, "in_ωB97M-V": {"set_by": "the products' parting", "ΔH_kJ_per_mol": 343, "log10_of_the_prefactor_of_exp(−ΔH/RT)_per_s": 18.7}}}, "species": [{"species": "Hf(NMe2)3", "name": "tris(dimethylamido)hafnium", "formula": "C6H18HfN3", "spin": "doublet", "⟨S²⟩_in_ωB97M-V": 0.752, "starts_relaxed": {"by the learned potential": 32, "by DFT, until clearly higher": 1}, "in_PBE0-D3(BJ)": {"bonds_to_the_centre": [{"ligand": "NMe2", "count": 3, "distances_Å": {"Hf–N": 2.024}, "bond_order": 1.01, "relaxed_force_constant_N_per_m": 302, "ligand's_intrinsic_charge_e": -0.33}], "angles_degrees": {"N–Hf–N": [120]}, "centre's_charge_e": {"intrinsic": 0.98, "Bader": 1.86}, "centre's_intrinsic_spin_population": 1.04, "dipole_moment_D": 0.32, "highest_filled_level_eV": -4.0, "orbital_gap_eV": 3.04, "zero_point_energy_kJ_per_mol": 639.5, "entropy_at_298_K_J_per_mol_K": 534, "strongest_harmonic_infrared_bands_[cm⁻¹,km/mol]": [[984, 354], [1293, 151], [2971, 678], [3010, 225], [3069, 131]], "atoms_Å": "Hf 0.000 0.000 0.000; C 2.575 1.302 -0.858; N 1.780 0.101 -0.957; C 2.414 -0.897 -1.779; H 2.723 1.781 -1.837; H 3.569 1.097 -0.437; H 2.100 2.036 -0.198; H 3.382 -1.215 -1.366; H 2.600 -0.523 -2.796; H 1.783 -1.784 -1.875; C -2.120 1.656 1.350; N -0.992 1.705 0.450; C -0.739 3.041 -0.024; H -1.969 2.306 2.224; H -3.052 1.972 0.860; H -2.275 0.643 1.735; H 0.094 3.054 -0.732; H -1.612 3.456 -0.546; H -0.493 3.728 0.798; C -0.179 -3.003 0.102; N -0.945 -1.782 0.170; C -2.350 -2.036 0.350; H 0.892 -2.793 0.006; H -0.301 -3.609 1.011; H -0.474 -3.627 -0.754; H -2.553 -2.567 1.292; H -2.920 -1.104 0.363; H -2.756 -2.652 -0.465"}}, {"species": "Hf(NMe2)2", "name": "bis(dimethylamido)hafnium", "formula": "C4H12HfN2", "spin": "singlet", "spins_tried": ["singlet", "triplet"], "starts_relaxed": {"by the learned potential": 66, "by DFT, until clearly higher": 2}, "in_PBE0-D3(BJ)": {"bonds_to_the_centre": [{"ligand": "NMe2", "count": 2, "distances_Å": {"Hf–N": 1.986}, "bond_order": 1.12, "relaxed_force_constant_N_per_m": 344, "ligand's_intrinsic_charge_e": -0.27}], "angles_degrees": {"N–Hf–N": [127]}, "centre's_charge_e": {"intrinsic": 0.54, "Bader": 1.22}, "dipole_moment_D": 1.22, "highest_filled_level_eV": -4.33, "orbital_gap_eV": 3.31, "zero_point_energy_kJ_per_mol": 425.6, "entropy_at_298_K_J_per_mol_K": 428, "strongest_harmonic_infrared_bands_[cm⁻¹,km/mol]": [[957, 166], [1223, 58], [1300, 86], [2984, 218], [3026, 269]], "atoms_Å": "Hf 0.000 0.000 0.000; C -2.728 0.123 -0.887; N -1.545 0.952 -0.805; C -1.738 2.279 -1.321; H -3.062 -0.013 -1.923; H -3.561 0.541 -0.307; H -2.530 -0.881 -0.481; H -2.025 2.262 -2.381; H -0.816 2.857 -1.234; H -2.524 2.815 -0.772; C 2.704 -0.263 0.927; N 1.826 0.713 0.320; C 2.457 1.981 0.079; H 2.175 -1.215 1.091; H 3.570 -0.487 0.292; H 3.070 0.070 1.907; H 3.317 1.882 -0.596; H 2.817 2.435 1.012; H 1.750 2.676 -0.380"}}, {"species": "NMe2", "name": "dimethylaminyl radical", "formula": "C2H6N", "smiles": "C[N]C", "spin": "doublet", "⟨S²⟩_in_ωB97M-V": 0.754}], "run_times": ["search over shapes, conformers and spins, with the learned potential OrbMol-v2, 3 runs (9 to 28 atoms): 11 to 228 s each on 4 vCPUs (AMD EPYC).", "PBE0-D3(BJ) relaxations and vibrations, in the DFT code (28 atoms): 367 s on 16 vCPUs (AMD EPYC).", "single points in four functionals, with PBE0's charges and bond orders, in the DFT code (28 atoms): 234 s on 16 vCPUs (AMD EPYC).", "PBE0-D3(BJ) relaxations and vibrations, in the DFT code (19 atoms): 1,244 s on 8 vCPUs (AMD EPYC).", "single points in four functionals, with PBE0's charges and bond orders, in the DFT code (19 atoms): 543 s on 8 vCPUs (AMD EPYC).", "PBE0-D3(BJ) relaxations and vibrations, in the DFT code (9 atoms): 16 s on 4 vCPUs (AMD EPYC).", "single points in four functionals, with PBE0's charges and bond orders, in the DFT code (9 atoms): 31 s on 4 vCPUs (AMD EPYC).", "PBE0 single points without and with spin–orbit coupling, in the DFT code, 2 runs (19 to 28 atoms): 119 to 122 s each on 8 vCPUs (AMD EPYC).", "CCSD(T) in a triple-zeta basis, and MP2 in a quadruple-zeta one, in the DFT code (28 atoms): 174 s on one H100.", "CCSD(T) in a triple-zeta basis, and MP2 in a quadruple-zeta one, in the DFT code (19 atoms): 321 s on 32 vCPUs (AMD EPYC).", "PBE0 single points without and with spin–orbit coupling, in the DFT code (9 atoms): 23 s on 4 vCPUs (AMD EPYC).", "CCSD(T) in a triple-zeta basis, and MP2 in a quadruple-zeta one, in the DFT code (9 atoms): 28 s on 8 vCPUs (AMD EPYC).", "PBE0-D3(BJ) single points of the two unrelaxed fragments, in the DFT code (19 atoms): 103 s on 8 vCPUs (AMD EPYC)."]}